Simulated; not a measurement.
{"formula": "LiSi2B", "space_group": "P4_2/nmc", "property": "orbital make-up of the electronic states", "method": {"name": "r²SCAN, with Löwdin's projections of the states", "program": "our DFT code", "known_error": "In our tests on 61 crystals, our DFT code and VASP agreed within 0.05 eV on a centre and 1 point on a share nine times in ten, but another choice of orbitals often changes a share by 10 to 60% of itself, and typically moves a centre by 0.1 eV, or by 0.3 for an early metal's d and 0.7 for a metal's p."}, "notes": ["Our DFT code projects the states on free atoms' orbitals, made orthogonal by Löwdin's method, and our own script averages over energy, so counts and shares are approximate.", "A shell's centre is the mean energy of the middle 80% of its filled states, over all its element's atoms, and its marks are the means around their 10% and 90% points. Its count includes its share of the bonds, so a formally empty shell has one too.", "Energies are from the valence-band top, and states are counted down to −17 eV. A shell may have gaps between its marks, so its centre is a mean and needn't be a level. Weight in a distant band can pull a mark far out, and the centre too.", "The shares of the highest filled and the lowest empty state are means over any states that are degenerate with them. Those within 0.3 eV can differ, since a flatter band nearby can outweigh that state.", "The remaining notes are on the crystal's structure and ground state.", "The gap in r²SCAN is typically 20 to 30% too narrow, by our tests."], "caution": "Some of these results are doubtful; see the notes after them.", "structure": {"origin_choice": 2, "cell": {"a": 6.821, "c": 8.825}, "sites": [["Li", "8g", 0.25, 0.5037, 0.077], ["Si", "8g", 0.25, 0.0692, 0.3639], ["Si", "8g", 0.25, 0.5668, 0.6203], ["B", "8f", 0.5083, 0.4917, 0.25]], "relaxed_in": "r²SCAN", "starting_structure": "a calculated one from the Materials Project"}, "values": {"filled_shells": {"Si 3p": {"electrons_per_atom": 2.8, "centre_eV": -4.08, "lower_mark_eV": -9.2, "upper_mark_eV": -1.2}, "B 2p": {"electrons_per_atom": 3.0, "centre_eV": -3.89, "lower_mark_eV": -8.9, "upper_mark_eV": -1.2}}, "shares_within_0.3_eV_of_the_valence_band_top_percent": {"Si 3p": 48, "B 2p": 43, "the rest": 9}, "shares_within_0.3_eV_of_the_conduction_band_bottom_percent": {"Si 3p": 47, "B 2p": 9, "the rest": 44}, "shares_of_the_highest_filled_state_percent": {"B 2p": 49, "Si 3p": 45, "the rest": 6}, "shares_of_the_lowest_empty_state_percent": {"Si 3p": 53, "B 2p": 9, "the rest": 38}}, "ground_state": {"method": "r²SCAN", "program": "our DFT code", "energy_above_hull_meV_per_atom": 5, "magnetic_order": "none"}, "notes_on_the_results": {"notes": ["The rest of the states lies in shells that aren't named, such as most elements' outer s, or in no orbital, as between the atoms. At the conduction-band bottom it is so large that the named shells are a poor description. Most metals' empty p shells aren't projected on, so their neighbours' counts and shares take in part of that weight."]}, "run_times": {"this_property": ["Our DFT code, r²SCAN single point with density of states (32 atoms, 48 k-points, 448-point k-mesh for the density of states): 17 s on 16 vCPUs (AMD EPYC)."]}}